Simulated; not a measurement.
{"formula": "MgCd7Te8", "space_group": "F-43m", "property": "barrier to an ion's migration", "of": {"ion": "Mg", "charge": 2, "mechanism": "interstitial", "path": "the easiest"}, "method": {"name": "HSE06 in a supercell, on paths from nudged elastic bands in the learned potential PET-MAD", "program": "The DFT code, with UPET 0.3.1 and ASE 3.30 for the paths", "known_error": "In our tests on 21 barriers of charged defects in insulators, nearly all of them vacancies, HSE06 missed the measured one by 0.16 eV on average and was too low in 17, where r²SCAN missed by 0.13 eV."}, "notes": ["The barrier is the least energy, above the lowest form of one isolated interstitial, at which the hops that were found join into an endless path. The energy to make the interstitial, its binding to other defects, and zero-point motion are left out.", "The potential's own values, the hops' lengths, the neighbours at the saddle and the size corrections come from structures that the learned potential PET-MAD relaxed and DFT didn't. The potential was trained on r²SCAN, and has no notion of charge.", "Each energy has its own size correction, for the strain between the defect and its periodic copies, which the potential finds in a cell of 256 atoms.", "HSE06 samples the supercell's whole zone with one special k-point.", "The search follows a limited number of forms and hops, and can miss a lower path.", "Fixed settings of the search for hops, unless a run says otherwise: BFGS relaxes the defect's forms to 0.015 eV/Å or for 150 steps, whichever comes first. A band starts with 5 to 9 images between its ends, and has springs of 1 eV/Å² and the improved tangent. FIRE moves it to 0.3 eV/Å or for 25 steps, and then, with its top image climbing and looser limits for the others, to 0.04 eV/Å or for 80 steps. A band that passes a resting place is split there. A top image that hasn't settled is then moved on its own, by BFGS. A hop is given up if its ends relax to other places, if over 0.12 eV/Å is left on its top image, or if an atom jumps over 2.2 Å between images. In a larger cell BFGS relaxes each form and saddle to 0.01 eV/Å or for 110 steps, with a saddle kept from moving along its band. Any band still running 120 minutes into the search is stopped, and so is any relaxation at 180 minutes.", "Fixed settings of DFT's correction of a hop: it takes up to 10 quasi-Newton steps, which start from the potential's force constants and move no atom over 0.2 Å. They end once the next is predicted to change the energy by under 0.02 eV, or 0.06 after the last that is allowed, and that change is added. A saddle whose first forces reach 0.15 eV/Å (rms) is also tested by a step off it, if any step is left. HSE06 takes its own such steps after the semilocal functional's, from that one's geometry and force constants wherever it has settled the cell.", "The values leave out spin–orbit coupling.", "The remaining notes are on the crystal's structure and ground state.", "The gap in r²SCAN+rVV10 is typically 20 to 30% too narrow, by our tests.", "With spin–orbit coupling a gap in r²SCAN+rVV10 is usually too narrow, so it needn't be nearer the real one than the gap without."], "caution": "The crystal's structure or ground state is in some doubt; see the notes after the results.", "values": {"barrier_eV": 0.67, "path_crosses_the_crystal": "in all three directions", "hops_calculated_in_DFT": [{"between": "form B and form D", "length_Å": 2.77, "direction": "along ⟨111⟩", "saddle_above_the_lowest_form_eV": 0.65}, {"between": "form C and form D", "length_Å": 2.86, "direction": "along ⟨111⟩", "saddle_above_the_lowest_form_eV": 0.67}], "energy_above_the_lowest_form_eV": {"form A": 0.0, "form B": 0.03, "form D": 0.43}, "neighbours_of_the_moving_ion": {"at_the_limiting_saddle": "3 Te at 2.72 Å and 3 Cd at 3.07 Å", "nearest_other_atom_there": "Te at 4.22 Å", "nearest_Te_there_had_they_not_moved": "2.72 Å"}, "size_correction_in_the_barrier_eV": 0.0, "by_the_learned_potential_alone": {"barrier_eV": 0.81, "energies_along_the_limiting_hop_without_size_correction_eV": [0.21, 0.38, 0.7, 0.8, 0.75, 0.63, 0.54], "limiting_hop_bows_by_Å": 0.0}}, "structure": {"cell": {"a": 13.013}, "sites": [["Mg", "4a", 0, 0, 0], ["Cd", "4b", 0.5, 0.5, 0.5], ["Cd", "24g", 0.0007, 0.25, 0.25], ["Te", "16e", 0.1236, 0.1236, 0.1236], ["Te", "16e", 0.625, 0.625, 0.625]], "relaxed_in": "r²SCAN+rVV10", "starting_structure": "an ordered model of a disordered alloy, made by putting other elements into a structure from the Materials Project or the Crystallography Open Database and relaxing it with the learned potential PET-OMat"}, "ground_state": {"method": "r²SCAN+rVV10", "program": "dft", "energy_above_hull_meV_per_atom": 1, "magnetic_order": "none"}, "notes_on_the_results": {"notes": ["The supercell has 64 atoms and repeats every 13.0 Å, with the crystal's lattice held. The interstitial is made by adding Mg²⁺, against a uniform background charge, so no polaron goes with it. The lattice is r²SCAN+rVV10's, and HSE06's own could give another barrier. Nothing is added to HSE06 for the dispersion forces that the ground state's method has. The potential has no notion of charge, so its own energies may be those of another charge.", "As the potential relaxes it, without DFT, the interstitial can rest in several forms. Form A is at (0.25, 0.25, 0.75), with 4 Te at 2.80 Å and 6 Cd at 3.43 Å. Form B, which is 0.06 eV higher, is at (0.25, 0.50, 0.00), with 4 Te at 2.80 Å and 5 Cd at 3.39 to 3.42 Å. Form C, which is 0.21 eV higher, is at (0.25, 0.25, 0.25), with 4 Te at 2.79 Å and 6 Cd at 3.43 to 3.47 Å. Form D, which is 0.55 eV higher, is at (0.12, 0.38, 0.12), with 6 Te at 3.10 to 3.18 Å and 4 Cd at 3.14 Å.", "For the lowest interstitial, the limiting saddle, 1 of the other forms and the other saddle, DFT's energy is that of a structure which the potential relaxed and DFT didn't, since DFT's forces on it were already small.", "For comparison, r²SCAN+rVV10 by the DFT code puts the limiting saddle 0.65 eV above the same form of the interstitial, with the same correction for the cell's size, where HSE06 has 0.67. The semilocal functional's forces were already small for the interstitial and the saddle, which it left as the potential had relaxed them.", "On the interstitial and the saddle as the potential had relaxed them, HSE06 found forces of 0.04 and 0.04 eV/Å (rms), so small that the gain from relaxing was only estimated.", "In the supercell the potential has 0.80 eV for the saddle that limits its own easiest path, and on the same structures, with no atom moved, a second potential, PET-OMat, has 0.69 eV.", "The remaining notes are on the crystal's structure and ground state.", "The ground state's band edges weren't searched for again with spin–orbit coupling, so its gap with that may be too wide."]}, "run_times": {"this_property": ["HSE06 single point (16 atoms, 2×2×2 k-mesh): 15 s on 16 vCPUs (AMD EPYC).", "HSE06 single point, 6 runs (65 atoms, 1 k-point, charged cell): 72 s to 2.1 min each on 32 vCPUs, summing to 8.6 min.", "r²SCAN+rVV10 single point (16 atoms, 2×2×2 k-mesh): 19 s on 4 vCPUs (Intel Xeon).", "r²SCAN+rVV10 single point, 5 runs (65 atoms, 1 k-point, charged cell): 19 to 23 s each on 16 vCPUs (AMD EPYC), summing to 1.8 min.", "The learned potential PET-MAD, relaxations and nudged elastic bands for an interstitial's hops (65 atoms, at least 2 paths, minima and saddles relaxed again with 257 atoms): 71 s on 16 vCPUs (Intel Xeon).", "The learned potential PET-MAD, finite-difference Hessian to precondition DFT's steps, 5 runs (65 atoms): 39 to 43 s each on 4 vCPUs (Intel Xeon), summing to 3.4 min.", "Together these used 5.7 vCPU-hours."]}}